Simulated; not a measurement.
{"material": "amorphous As₃₈Ge₂₂Se₂₈.₄Te₁₁.₆", "family": "chalcogenide glasses", "design": {"Ge": 22, "As": 38, "Sb": 0, "Si": 0, "Ga": 0, "chalcogens": {"Se": 71, "Te": 29}}, "nominal_atomic_percent": {"As": 38, "Ge": 22, "Se": 28.4, "Te": 11.6}, "method": "A learned potential (a NEP fitted to r²SCAN-D3) cooled 16 melts of about 400 atoms from 1400 K at 0.5 K/ps in LAMMPS. The melts were cooled under 0.1 GPa, which was then released. The densities and neighbours are the potential's, at 300 K, over the 16 that stayed amorphous. The mean coordination counts an atom's neighbours, which lie within 1.18 times the sum of the covalent radii. The neighbours are counted in the same way. The rest are means over small cells, which the potential quenched faster. r²SCAN-D3 in the DFT code relaxed the atoms without spin, in a cell whose volume the potential had set, and HSE06 was run on the result. A gap lies between a cell's highest filled and lowest empty levels at Γ. The gap without tail states leaves about four orbitals per hundred atoms out of each band. The formation energy is from the elements' crystals, with no correction. The quench is many orders of magnitude faster than any real melt's, and the glass has no hydrogen or pores, so a deposited film may be denser or lighter. This composition may crystallise or unmix when it is really melted. In tests r²SCAN-D3 lowered the potential's resting cells by 20 to 75 meV/atom, so the potential's structures are approximate.", "check_against_measurements": {"summary": "This method's density was compared with 44 bulk chalcogenide glasses. It was 5% low on average and 12% low at worst, and a change between any two was off by 4.4% (root mean square). Between like glasses of one series it did no better than keeping the volume of an atom constant. The error follows the composition, for a reason that is unchecked. Ge–As–Se glasses with at most 25% Ge and at least 60% Se were 6 to 10% too light and GeS₂ 12%, while selenides with 33 to 40% Ge were within 2%, glasses with Ga within about 3%, and tellurides 0 to 5% too light. The number density is the same quantity over the known mean mass, so it has the same errors. No deposited film was compared, and nor was any gap, formation energy or coordination number.", "properties": {"density": {"bar": "met", "least_change_taken_as_resolved": "13%"}, "number density": {"bar": "met", "least_change_taken_as_resolved": "13%"}}}, "density_g_per_cm3": {"mean": 4.608, "standard_error": 0.009}, "atoms_per_nm3": {"mean": 33.98, "standard_error": 0.068}, "mean_coordination": {"mean": 2.85, "standard_error": 0.004}, "formation_energy_ev_per_atom": {"mean": -0.005, "standard_error": 0.003}, "r2scan_gap_ev": {"mean": 0.603, "standard_error": 0.068}, "r2scan_gap_without_tail_states_ev": {"mean": 1.291, "standard_error": 0.036}, "hse06_gap_ev": {"mean": 0.896, "standard_error": 0.085}, "hse06_gap_without_tail_states_ev": {"mean": 1.669, "standard_error": 0.042}, "each_glass_density_g_per_cm3": [4.604, 4.656, 4.494, 4.621, 4.649, 4.631, 4.585, 4.6, 4.638, 4.595, 4.614, 4.642, 4.607, 4.614, 4.607, 4.579], "neighbours": {"As": {"As": {"number": 1.685, "distance_angstrom": 2.511}, "Ge": {"number": 0.655, "distance_angstrom": 2.494}, "Se": {"number": 0.42, "distance_angstrom": 2.432}, "Te": {"number": 0.284, "distance_angstrom": 2.658}}, "Ge": {"As": {"number": 1.132, "distance_angstrom": 2.494}, "Ge": {"number": 0.244, "distance_angstrom": 2.52}, "Se": {"number": 1.923, "distance_angstrom": 2.416}, "Te": {"number": 0.598, "distance_angstrom": 2.66}}, "Se": {"As": {"number": 0.562, "distance_angstrom": 2.432}, "Ge": {"number": 1.49, "distance_angstrom": 2.416}, "Te": {"number": 0.01, "distance_angstrom": 2.712}}, "Te": {"As": {"number": 0.93, "distance_angstrom": 2.658}, "Ge": {"number": 1.135, "distance_angstrom": 2.66}, "Se": {"number": 0.024, "distance_angstrom": 2.712}, "Te": {"number": 0.073, "distance_angstrom": 2.913}}}, "small_cells": {"asked": 6, "relaxed": 6, "with_hse06": 6, "whose_relaxation_ended_early": 0, "with_crystalline_order": 0}, "run_times": ["a learned potential's quench at 0.5 K/ps in LAMMPS, 4 melts to a run, 4 runs (399 to 400 atoms): 7,471 to 8,885 s each on 4 vCPUs (AMD EPYC).", "a learned potential's quench of 6 small cells in LAMMPS (78 atoms): 320 s on 4 vCPUs (AMD EPYC).", "r²SCAN-D3 relaxation, 6 runs (78 to 80 atoms): 127 to 554 s each on 16 vCPUs (AMD EPYC, Intel Xeon).", "r²SCAN-D3 single point, 6 runs (78 to 80 atoms): 9 to 18 s each on 16 vCPUs (AMD EPYC).", "HSE06 single point, 6 runs (78 to 80 atoms): 30 to 54 s each on 16 vCPUs (AMD EPYC, Intel Xeon)."]}